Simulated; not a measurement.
{"material": "amorphous Hf₄₄Si₃₈Zr₁₈ oxynitride with 28% N", "family": "amorphous high-κ oxides", "design": {"base": "Hf", "second": "Zr", "second_percent": 18, "third": "Si", "third_percent": 38, "fourth": null, "fourth_percent": 0, "nitrogen": 28}, "nominal_atomic_percent": {"Hf": 15.97, "N": 17.83, "O": 45.86, "Si": 13.8, "Zr": 6.54}, "method": "One cell of this glass, which learned potentials quenched from the melt and DFT then relaxed. One cell's values scatter about the glass's. Springs kept the hot anions from pairing. So fast a quench leaves more disorder than a real glass has, and the composition may really crystallise or unmix. VASP then calculated the cells in r²SCAN+rVV10 at one k-point, without spin. A cell counts as relaxed if no force is over 0.15 eV/Å. A learned potential proposes how the ions follow a strain or a field, and directions in which it slides are pinned. That can leave one cell's modulus a fifth too high. The moduli are Voigt's averages, an upper bound. Neighbours are counted within 1.32 times the cation's usual distance to its three nearest anions, and their means are over the cations. The mean bond length averages each kind of bond's median. The formation energy is from the elements' crystals and molecules, whose runs had their own cutoff and k-meshes, with no correction. The electrons' responses are plain r²SCAN's. The spectrum is of independent electrons on a finer mesh, with the empty bands raised by HSE06's shift. Tauc's line is fitted where α is 30,000 to 200,000 per cm, and no gap is given where it ends well below the cells' lowest transitions. The index is at 633 nm, from ε∞ in a finite field, with that spectrum's dispersion.", "check_against_measurements": {"summary": "Against measurements on dense films and bulk glasses of oxides and oxynitrides, this method's mean error, and its root-mean-square error in a change, were: density 1% low and 5% (45 cases); Young's modulus 18% low and 21% (29 cases); index 1% high and 3% (34 cases); dielectric constant κ 3% low and 37% (76 cases); Tauc gap 13% low and 23% (31 cases, and 1 with no value). Over amorphous materials of all sorts, they were 1% high and 2% for 50 bond lengths, and 1% high and 13% for 53 coordination numbers. No formation energy or thermal conductivity was compared.", "properties": {"density": {"bar": "met", "least_change_taken_as_resolved": "12%"}, "Young's modulus": {"bar": "missed, with an error in a change of 21% (23% among films), against a bar of 11% and 64% for predicting no change", "least_change_taken_as_resolved": "26%"}, "refractive index": {"bar": "missed, with an error in a change of 4.1% among films, against a bar of 3.5% and 19% for predicting no change", "least_change_taken_as_resolved": "7%"}, "dielectric constant κ": {"bar": "missed, with an error in a change of 37% (45% among films), against a bar of 15% and 90% for predicting no change", "least_change_taken_as_resolved": "57%"}, "Tauc gap": {"bar": "missed, with an error in a change of 23%, against a bar of 9% and 39% for predicting no change", "least_change_taken_as_resolved": "26%"}, "mean bond length": {"bar": "missed, with an error in a change of 2.7% among films, against a bar of 2% and 22% for predicting no change", "least_change_taken_as_resolved": "4%"}, "mean coordination number": {"bar": "missed, with an error in a change of 13% (15% among films), against a bar of 10% and 69% for predicting no change", "least_change_taken_as_resolved": "17%"}}}, "atoms_in_the_cell": {"Hf": 16, "N": 18, "O": 47, "Si": 14, "Zr": 7}, "density_g_per_cm3": 6.455, "youngs_modulus_gpa": 143.14, "mean_coordination": 5.27, "mean_bond_length_angstrom": 1.996, "formation_energy_ev_per_atom": -2.824, "static_dielectric_constant": 14.688, "refractive_index": 2.098, "tauc_gap_ev": 4.121, "bulk_modulus_gpa": 131.703, "shear_modulus_gpa": 54.266, "electronic_dielectric_constant": 4.237, "hse06_gap_between_levels_at_gamma_ev": 3.956, "failures": [], "structure_from_the_learned_potential": {"cubic_cell_side_angstrom": 10.815, "positions_angstrom": {"Hf": [[6.31, 8.744, 1.887], [7.514, 5.235, 10.807], [8.969, 4.157, 3.732], [10.347, 9.639, 7.263], [9.607, 7.353, 1.851], [0.678, 7.364, 4.975], [6.778, 2.708, 5.572], [2.174, 7.529, 2.266], [10.471, 6.269, 9.581], [4.52, 8.058, 4.945], [0.809, 9.21, 10.58], [2.701, 3.966, 10.752], [0.213, 1.758, 8.767], [10.332, 3.519, 1.009], [10.761, 1.725, 5.456], [5.861, 3.544, 8.816]], "N": [[1.433, 4.07, 1.561], [7.033, 4.47, 4.33], [9.089, 9.721, 9.076], [1.673, 9.738, 1.866], [5.425, 7.601, 0.381], [3.408, 3.955, 6.829], [7.465, 6.694, 6.274], [0.494, 8.11, 8.825], [0.647, 0.536, 7.113], [10.747, 8.465, 3.366], [1.463, 8.85, 6.462], [8.581, 2.959, 2.028], [4.415, 2.62, 10.062], [5.022, 6.068, 4.813], [6.08, 5.15, 1.514], [3.828, 0.556, 0.72], [8.8, 7.121, 10.562], [7.247, 3.193, 10.261]], "O": [[2.248, 1.962, 5.296], [3.033, 7.281, 8.416], [6.912, 8.051, 8.803], [1.368, 5.11, 9.515], [4.255, 9.945, 5.774], [6.714, 0.249, 8.982], [9.798, 5.705, 5.119], [7.771, 7.571, 2.427], [10.159, 0.377, 2.538], [9.043, 1.522, 8.534], [2.857, 4.127, 4.045], [0.698, 7.252, 0.752], [1.037, 0.073, 4.372], [2.609, 7.935, 4.233], [4.189, 9.074, 2.342], [3.993, 3.241, 1.71], [10.74, 2.016, 10.725], [4.442, 9.942, 8.872], [7.164, 9.413, 6.631], [3.65, 0.965, 7.414], [2.025, 2.705, 9.126], [0.238, 3.448, 3.925], [9.443, 10.691, 5.616], [5.159, 7.819, 7.024], [6.364, 4.362, 6.792], [9.567, 5.874, 7.853], [1.301, 6.302, 6.771], [9.619, 5.417, 2.247], [6.162, 1.738, 1.47], [9.57, 4.645, 10.421], [9.773, 7.949, 6.172], [1.219, 5.99, 3.439], [7.77, 10.343, 2.591], [1.39, 0.103, 9.67], [6.566, 0.69, 5.237], [8.846, 2.57, 5.166], [2.943, 8.814, 0.02], [6.297, 5.444, 9.303], [6.162, 8.81, 4.077], [3.757, 6.216, 2.176], [8.393, 0.847, 0.299], [6.113, 2.05, 7.37], [4.865, 2.878, 4.702], [0.213, 3.081, 7.047], [7.339, 9.391, 0.259], [9.852, 9.415, 0.873], [3.854, 5.547, 10.515]], "Si": [[1.451, 4.353, 3.212], [7.552, 2.325, 0.849], [8.978, 10.635, 1.525], [9.137, 6.436, 6.411], [1.683, 7.671, 7.675], [4.835, 6.122, 0.881], [0.498, 10.085, 3.057], [3.354, 3.178, 5.362], [8.248, 0.392, 9.342], [6.403, 5.502, 5.592], [3.271, 9.924, 1.286], [4.673, 2.024, 0.87], [8.1, 8.532, 9.917], [6.756, 7.933, 7.17]], "Zr": [[7.725, 10.079, 4.699], [1.698, 4.37, 7.583], [5.566, 0.092, 7.27], [2.419, 10.758, 6.026], [4.601, 8.022, 9.343], [5.032, 4.59, 3.237], [3.287, 0.885, 9.423]]}}, "structure_relaxed_by_dft": {"cubic_cell_side_angstrom": 10.796, "positions_angstrom": {"Hf": [[6.294, 8.703, 2.0], [7.57, 5.17, 0.034], [8.928, 4.151, 3.712], [10.324, 9.62, 7.261], [9.631, 7.301, 1.867], [0.68, 7.335, 4.954], [6.753, 2.69, 5.576], [2.169, 7.556, 2.249], [10.498, 6.242, 9.59], [4.477, 8.03, 5.006], [0.81, 9.206, 10.552], [2.736, 4.02, 10.703], [0.21, 1.768, 8.711], [10.341, 3.432, 1.029], [10.712, 1.704, 5.4], [5.856, 3.58, 8.787]], "N": [[1.46, 4.079, 1.511], [7.012, 4.473, 4.346], [9.093, 9.707, 9.094], [1.636, 9.751, 1.847], [5.471, 7.658, 0.411], [3.405, 3.937, 6.809], [7.462, 6.676, 6.316], [0.47, 8.095, 8.793], [0.643, 0.541, 7.064], [10.764, 8.429, 3.342], [1.45, 8.845, 6.425], [8.519, 2.974, 1.991], [4.401, 2.647, 10.029], [5.0, 6.057, 4.844], [6.102, 5.192, 1.541], [3.758, 0.605, 0.705], [8.792, 7.067, 10.572], [7.242, 3.164, 10.211]], "O": [[2.248, 1.952, 5.242], [3.016, 7.294, 8.396], [6.917, 8.084, 8.854], [1.434, 5.15, 9.481], [4.239, 9.912, 5.804], [6.692, 0.202, 8.992], [9.773, 5.682, 5.096], [7.823, 7.581, 2.521], [9.958, 0.26, 2.496], [9.026, 1.501, 8.454], [2.846, 4.132, 4.03], [0.717, 7.222, 0.725], [0.969, 0.114, 4.306], [2.609, 7.901, 4.226], [4.172, 9.117, 2.373], [4.015, 3.288, 1.697], [10.719, 1.952, 10.686], [4.405, 9.941, 8.884], [7.169, 9.396, 6.652], [3.639, 0.983, 7.382], [2.001, 2.738, 9.104], [0.228, 3.422, 3.825], [9.416, 10.666, 5.601], [5.161, 7.803, 7.076], [6.352, 4.352, 6.8], [9.613, 5.841, 7.84], [1.32, 6.292, 6.731], [9.601, 5.359, 2.2], [6.132, 1.707, 1.433], [9.627, 4.582, 10.402], [9.76, 7.932, 6.161], [1.207, 5.982, 3.405], [7.603, 10.339, 2.607], [1.376, 0.088, 9.588], [6.523, 0.68, 5.262], [8.81, 2.548, 5.107], [2.94, 8.793, 0.065], [6.366, 5.451, 9.323], [6.127, 8.751, 4.129], [3.771, 6.25, 2.163], [8.36, 0.839, 0.258], [6.128, 2.042, 7.388], [4.857, 2.86, 4.682], [0.21, 3.081, 6.989], [7.498, 9.39, 0.418], [9.872, 9.318, 0.866], [3.907, 5.613, 10.477]], "Si": [[1.457, 4.356, 3.164], [7.527, 2.291, 0.82], [8.769, 10.436, 1.421], [9.138, 6.415, 6.41], [1.668, 7.668, 7.645], [4.877, 6.168, 0.888], [0.411, 10.075, 3.005], [3.35, 3.168, 5.335], [8.236, 0.397, 9.302], [6.391, 5.502, 5.611], [3.246, 9.953, 1.309], [4.646, 2.043, 0.854], [8.139, 8.506, 9.945], [6.763, 7.923, 7.216]], "Zr": [[7.702, 10.059, 4.705], [1.686, 4.368, 7.549], [5.554, 0.094, 7.272], [2.402, 10.756, 5.98], [4.574, 8.022, 9.357], [5.026, 4.61, 3.238], [3.259, 0.909, 9.383]]}}, "run_times": ["melt and quench on the learned potential PET-MAD-S 1.6 (with VASP's single points, to correct its pressure), 6 runs (99 to 102 atoms): 5,676 to 6,120 s each on 4 vCPUs (AMD EPYC).", "r²SCAN+rVV10 relaxation in VASP, 6 runs (99 to 102 atoms): 282 to 935 s each on 16 vCPUs (AMD EPYC).", "r²SCAN response to a field in VASP, 4 runs (99 to 102 atoms): 1,862 to 3,262 s each on 16 vCPUs (AMD EPYC).", "r²SCAN+rVV10 force constants in VASP, 4 runs (99 to 102 atoms): 615 to 816 s each on 16 vCPUs (AMD EPYC).", "r²SCAN+rVV10 elastic constants in VASP, 6 runs (99 to 102 atoms): 763 to 1,568 s each on 16 vCPUs (AMD EPYC, Intel Xeon).", "HSE06 levels in VASP, 4 runs (99 to 102 atoms): 232 to 270 s each on 16 vCPUs (AMD EPYC).", "r²SCAN optical spectrum in VASP, 4 runs (99 to 102 atoms): 594 to 1,297 s each on 16 vCPUs (AMD EPYC, Intel Xeon)."]}